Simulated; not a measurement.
{"material": "NbAu₂ on 3C-SiC(110)", "family": "contacts to silicon carbide", "design": {"semiconductor": "3C-SiC", "face": "(110)", "contact": "NbAu2"}, "name": "NbAu₂ on 3C-SiC(110)", "semiconductor": "3C-SiC", "semiconductor_face": "(110)", "contact": "NbAu2", "contact_structure": "relaxed from COD 1510446", "contact_space_group": "P6/mmm", "spin": "none, so any magnetic order is left out", "terminating_element": null, "segregated_element": null, "method": "Periodic cells of alternating semiconductor and contact, each with two interfaces and its own orientation of the contact, which takes the strain. The learned potential PET-MAD chose each cell's endings and arrangement. Our DFT code then relaxed all but the semiconductor's middle in r²SCAN (PAW, 480 eV). A barrier joins r²SCAN's Fermi level to the bulk's HSE06 band edges through the electrostatic potential in that middle, with spin–orbit coupling in the valence edge. It and the interface energy are means of the cell's two interfaces. The interface energy is against the bulk semiconductor and the strained contact, whose strain energy is the learned potential's, at the chemical potentials given, which are in the middle of any range that is left free, and against the pure element for any added atoms. That with no reservoir has each cell at the potentials that favour it least, of those that the two crystals allow. A relaxation has settled once its forces are under 0.12 eV/Å and the next step promises under 0.03 eV, or once they are under 0.35 eV/Å and two steps have gained under 0.03 eV.", "check_against_measurements": {"summary": "This method failed its comparison with measurements on such contacts. Against 8 published barriers of cleanly laid or reacted contacts on bare 6H-SiC, it was 0.39 eV off (root mean square), and 0.18 eV too high on average. Seven more, on oxygen-covered 3C-SiC, were 0.71 eV too low. Over all 15, the difference between two contacts was 0.51 eV off, which is worse than the 0.41 eV of predicting none, and had the right sign in only 12 of 23 pairs that differ by 0.2 eV or more. Most compounds, and interface energies, are unchecked. The calculated gaps are 0.11 to 0.14 eV under the measured ones in Hara's thesis (Kyoto University). So these values are this method's, and aren't known to be a real contact's.", "properties": {}}, "notes": ["every interface is clean and at 0 K; the search lets the outer 3 to 4 Å of each crystal mix, which for a reactive metal can take up most or all of the contact, as that may be only 11 Å thick", "the search is short and can miss the lowest arrangement, and the barriers have no image lowering or band bending", "the k-mesh is shifted to leave out the zone's centre, so states at a band's very edge aren't sampled; a negative barrier means that the Fermi level lies in the band, and its size is rough", "VASP supplied the band edges' small steps from the k-mesh to the true extrema, and the spin–orbit shift"], "electron_barrier_eV": 0.4, "hole_barrier_eV": 1.82, "hse06_band_gap_eV": 2.22, "interface_energy_J_per_m2": 2.29, "interface_energy_with_no_reservoir_J_per_m2": 2.46, "values_are": "means over the cells", "cells_without_a_result": 0, "barrier_standard_error_eV": 0.19, "barrier_standard_error_is": "from the 0.27 eV by which such a contact's cells usually scatter", "chemical_potentials_against_the_elements_eV": {"Si": -0.36, "C": -0.36, "Nb": -0.25, "Au": -0.13}, "cells": [{"contact_face": "(10-11)", "contact_strains_percent": [3.9, -5.5], "area_angstrom2": 67.0, "formula": "C64Au36Nb18Si65", "electron_barrier_eV": 0.56, "hole_barrier_eV": 1.66, "interface_energy_J_per_m2": 2.28, "k_mesh": [6, 2, 1], "largest_force_eV_per_angstrom": 0.068, "relaxation_settled": true, "thickest_mixed_layer_angstrom": 0.0, "contact_atoms": 54, "contact_atoms_over_3.6_angstrom_from_the_semiconductors": 36, "structure_from_the_learned_potential": {"lattice_angstrom": [[3.079, 4.354, 0.0], [-9.236, 8.707, 0.0], [-2.488, 0.024, 34.488]], "species": ["Nb", "Nb", "Nb", "Au", "Au", "Au", "Au", "Au", "Au", "Au", "Au", "Au", "Au", "Nb", "Au", "Nb", "Nb", "Au", "Si", "C", "Si", "C", "Si", "C", "C", "Si", "Si", "C", "Si", "Si", "Si", "C", "Si", "Si", "C", "C", "C", "C", "Si", "C", "C", "C", "Si", "Si", "Si", "C", "Si", "Si", "C", "Si", "C", "Si", "C", "Si", "C", "Si", "C", "Si", "C", "Si", "C", "Si", "C", "Si", "C", "Si", "C", "Si", "C", "Si", "C", "Si", "C", "Si", "C", "Si", "C", "Si", "C", "Si", "C", "Si", "C", "Si", "C", "Si", "C", "Si", "C", "Si", "C", "Si", "C", "Si", "C", "Si", "C", "Si", "C", "Si", "C", "Si", "C", "Si", "C", "Si", "C", "Si", "C", "Si", "C", "Si", "C", "Si", "C", "Si", "C", "Si", "C", "Si", "C", "Si", "C", "Si", "C", "Si", "C", "C", "Si", "C", "Si", "C", "Si", "Si", "Si", "C", "C", "C", "Si", "Si", "Si", "C", "C", "C", "Si", "Si", "C", "Au", "Au", "Au", "Nb", "Nb", "Nb", "Au", "Au", "Au", "Au", "Au", "Au", "Nb", "Nb", "Nb", "Au", "Au", "Au", "Au", "Au", "Au", "Nb", "Nb", "Nb", "Au", "Au", "Au", "Au", "Au", "Au", "Nb", "Nb", "Nb", "Au", "Au", "Au"], "cartesian_positions_angstrom": [[1.564, 5.411, -14.626], [-5.631, 9.621, -14.723], [-3.557, 5.415, -14.344], [-6.132, 6.703, -14.684], [1.207, 2.55, -14.616], [-0.783, 6.932, -14.553], [-1.151, 4.114, -14.596], [-8.354, 8.42, -14.619], [-3.062, 8.34, -14.07], [-2.297, 2.752, -12.283], [-6.771, 8.471, -12.352], [0.332, 4.086, -12.288], [-6.431, 11.562, -12.208], [-4.213, 10.012, -12.211], [-4.451, 7.054, -11.985], [-1.923, 5.846, -12.111], [0.065, 1.356, -11.955], [-4.558, 4.339, -11.701], [-3.348, 8.416, -10.133], [-4.625, 9.77, -10.04], [-6.224, 8.796, -10.021], [-1.612, 5.51, -9.985], [0.005, 4.524, -9.992], [1.61, 5.495, -9.984], [-7.832, 9.756, -9.988], [3.012, 4.312, -9.841], [-3.285, 4.691, -9.719], [-6.126, 7.549, -8.565], [-1.522, 2.248, -8.518], [-4.594, 10.827, -8.522], [-4.531, 6.437, -8.474], [0.003, 3.331, -8.506], [1.477, 2.149, -8.503], [-1.531, 6.572, -8.469], [-3.091, 3.304, -8.456], [-3.064, 7.636, -8.459], [-6.172, 11.856, -8.431], [1.55, 5.474, -6.956], [-6.152, 8.678, -6.966], [-4.62, 9.78, -6.947], [-7.708, 9.764, -6.951], [-1.536, 5.467, -6.926], [0.012, 4.387, -6.936], [-3.083, 8.719, -6.919], [-0.013, -0.02, -6.925], [-4.619, 5.439, -6.885], [-3.07, 4.366, -6.886], [-4.626, 10.876, -5.398], [-6.165, 7.616, -5.405], [-1.534, 6.538, -5.379], [-3.067, 3.262, -5.376], [-4.621, 6.54, -5.374], [-3.078, 7.621, -5.389], [-7.698, 10.869, -5.4], [-6.165, 11.962, -5.389], [-1.527, 2.178, -5.393], [0.009, 3.273, -5.405], [-6.157, 8.708, -3.848], [-4.618, 9.796, -3.848], [-3.079, 4.354, -3.848], [-1.539, 5.442, -3.848], [-3.079, 8.708, -3.848], [-4.618, 5.442, -3.848], [-9.236, 8.708, -3.848], [-7.696, 9.796, -3.848], [0.0, 4.354, -3.848], [1.539, 5.442, -3.848], [-4.618, 10.884, -2.309], [-6.157, 7.619, -2.309], [-1.539, 6.531, -2.309], [-3.079, 3.265, -2.309], [-4.618, 6.531, -2.309], [-3.079, 7.619, -2.309], [-7.696, 10.884, -2.309], [-6.157, 11.973, -2.309], [-1.539, 2.177, -2.309], [0.0, 3.265, -2.309], [-6.157, 8.708, -0.77], [-4.618, 9.796, -0.77], [-3.079, 4.354, -0.77], [-1.539, 5.442, -0.77], [-3.079, 8.708, -0.77], [-4.618, 5.442, -0.77], [-9.236, 8.708, -0.77], [-7.696, 9.796, -0.77], [0.0, 4.354, -0.77], [1.539, 5.442, -0.77], [-4.618, 10.884, 0.77], [-6.157, 7.619, 0.77], [-1.539, 6.531, 0.77], [-3.079, 3.265, 0.77], [-4.618, 6.531, 0.77], [-3.079, 7.619, 0.77], [-7.696, 10.884, 0.77], [-6.157, 11.973, 0.77], [-1.539, 2.177, 0.77], [0.0, 3.265, 0.77], [-6.157, 8.708, 2.309], [-4.618, 9.796, 2.309], [-3.079, 4.354, 2.309], [-1.539, 5.442, 2.309], [-3.079, 8.708, 2.309], [-4.618, 5.442, 2.309], [-9.236, 8.708, 2.309], [-7.696, 9.796, 2.309], [0.0, 4.354, 2.309], [1.539, 5.442, 2.309], [-4.618, 10.884, 3.848], [-6.157, 7.619, 3.848], [-1.539, 6.531, 3.848], [-3.079, 3.265, 3.848], [-4.618, 6.531, 3.848], [-3.079, 7.619, 3.848], [-7.696, 10.884, 3.848], [-6.157, 11.973, 3.848], [-1.539, 2.177, 3.848], [0.0, 3.265, 3.848], [-6.158, 8.708, 5.405], [-4.611, 9.794, 5.408], [-3.084, 4.355, 5.373], [-1.548, 5.441, 5.387], [-3.071, 8.716, 5.388], [-4.616, 5.457, 5.397], [-9.238, 8.699, 5.364], [-7.706, 9.787, 5.387], [-0.0, 4.365, 5.387], [1.547, 5.444, 5.39], [-3.089, 3.215, 6.885], [-4.605, 6.564, 6.949], [-6.158, 11.9, 6.868], [1.506, 2.165, 6.93], [-3.072, 7.633, 6.941], [-1.518, 2.186, 6.94], [-1.564, 6.518, 6.943], [-4.599, 10.863, 6.979], [-6.156, 7.623, 6.983], [0.003, 3.286, 6.946], [-4.572, 5.453, 8.417], [-3.09, 4.353, 8.333], [3.036, 4.324, 8.304], [-3.037, 8.781, 8.434], [-7.76, 9.769, 8.436], [-1.589, 5.43, 8.431], [1.576, 5.465, 8.432], [-6.168, 8.776, 8.493], [0.001, 4.469, 8.432], [-4.596, 9.807, 8.532], [-6.959, 11.186, 10.118], [-4.758, 6.582, 10.412], [0.319, 6.864, 10.347], [-2.238, 5.325, 10.577], [-4.403, 9.864, 10.766], [-0.258, 1.018, 10.532], [-2.24, 8.073, 10.684], [-6.795, 8.37, 10.874], [0.02, 3.842, 10.735], [-5.79, 12.056, 12.466], [-3.619, 7.792, 13.052], [-1.655, 3.381, 12.874], [-1.145, 6.338, 12.897], [-6.247, 6.574, 13.156], [0.91, 1.941, 12.824], [-3.964, 4.931, 12.929], [1.259, 4.902, 12.96], [-5.724, 9.485, 13.298], [-0.45, 4.544, 15.17], [-2.427, 9.001, 15.343], [-7.784, 8.796, 14.917], [-0.086, 7.485, 15.229], [-5.171, 7.686, 15.506], [-7.229, 11.712, 15.072], [-2.777, 6.079, 15.3], [-4.616, 10.572, 15.674], [-0.727, 1.68, 15.258], [0.672, 5.763, 17.499], [-4.415, 5.859, 17.629], [-6.679, 9.985, 17.317], [-2.025, 4.349, 17.56], [-4.085, 8.84, 17.878], [-6.15, 12.878, 17.442], [-1.655, 7.288, 17.627], [-6.642, 7.374, 18.04], [0.37, 2.872, 17.564]]}, "structure_relaxed_in_r2scan": {"lattice_angstrom": [[3.079, 4.354, 0.0], [-9.236, 8.707, 0.0], [-2.607, 0.321, 34.403]], "species": ["Nb", "Nb", "Nb", "Au", "Au", "Au", "Au", "Au", "Au", "Au", "Au", "Au", "Au", "Nb", "Au", "Nb", "Nb", "Au", "Si", "C", "Si", "C", "Si", "C", "C", "Si", "Si", "C", "Si", "Si", "Si", "C", "Si", "Si", "C", "C", "C", "C", "Si", "C", "C", "C", "Si", "Si", "Si", "C", "Si", "Si", "C", "Si", "C", "Si", "C", "Si", "C", "Si", "C", "Si", "C", "Si", "C", "Si", "C", "Si", "C", "Si", "C", "Si", "C", "Si", "C", "Si", "C", "Si", "C", "Si", "C", "Si", "C", "Si", "C", "Si", "C", "Si", "C", "Si", "C", "Si", "C", "Si", "C", "Si", "C", "Si", "C", "Si", "C", "Si", "C", "Si", "C", "Si", "C", "Si", "C", "Si", "C", "Si", "C", "Si", "C", "Si", "C", "Si", "C", "Si", "C", "Si", "C", "Si", "C", "Si", "C", "Si", "C", "Si", "C", "C", "Si", "C", "Si", "C", "Si", "Si", "Si", "C", "C", "C", "Si", "Si", "Si", "C", "C", "C", "Si", "Si", "C", "Au", "Au", "Au", "Nb", "Nb", "Nb", "Au", "Au", "Au", "Au", "Au", "Au", "Nb", "Nb", "Nb", "Au", "Au", "Au", "Au", "Au", "Au", "Nb", "Nb", "Nb", "Au", "Au", "Au", "Au", "Au", "Au", "Nb", "Nb", "Nb", "Au", "Au", "Au"], "cartesian_positions_angstrom": [[1.812, 4.772, -14.6], [-5.35, 9.029, -14.581], [-3.261, 4.972, -14.258], [-5.848, 6.162, -14.663], [1.387, 1.84, -14.609], [-0.546, 6.316, -14.4], [-0.916, 3.341, -14.685], [-8.078, 7.699, -14.453], [-2.762, 7.895, -13.938], [-2.436, 3.064, -12.165], [-6.959, 8.958, -12.295], [0.112, 4.325, -12.358], [-6.622, 11.755, -12.133], [-4.268, 10.133, -12.238], [-4.752, 7.271, -12.06], [-2.125, 6.027, -11.904], [-0.284, 1.472, -12.093], [-4.63, 4.554, -11.638], [-3.361, 8.377, -10.153], [-4.621, 9.763, -10.05], [-6.156, 8.727, -10.001], [-1.621, 5.564, -9.895], [-0.04, 4.548, -9.985], [1.571, 5.493, -9.988], [-7.783, 9.669, -10.016], [2.992, 4.326, -9.932], [-3.309, 4.738, -9.653], [-6.111, 7.522, -8.543], [-1.538, 2.248, -8.523], [-4.598, 10.836, -8.534], [-4.516, 6.447, -8.4], [-0.003, 3.314, -8.532], [1.497, 2.15, -8.561], [-1.542, 6.617, -8.407], [-3.095, 3.33, -8.431], [-3.077, 7.67, -8.43], [-6.174, 11.88, -8.489], [1.54, 5.471, -6.964], [-6.153, 8.684, -6.971], [-4.63, 9.797, -6.948], [-7.71, 9.768, -6.985], [-1.537, 5.472, -6.901], [0.006, 4.381, -6.952], [-3.091, 8.742, -6.904], [-0.019, -0.016, -6.963], [-4.619, 5.441, -6.837], [-3.07, 4.374, -6.862], [-4.631, 10.885, -5.402], [-6.167, 7.624, -5.402], [-1.536, 6.542, -5.368], [-3.066, 3.259, -5.366], [-4.624, 6.547, -5.356], [-3.081, 7.625, -5.382], [-7.7, 10.869, -5.417], [-6.169, 11.971, -5.404], [-1.529, 2.173, -5.398], [0.006, 3.269, -5.411], [-6.157, 8.708, -3.848], [-4.618, 9.796, -3.848], [-3.079, 4.354, -3.848], [-1.539, 5.442, -3.848], [-3.079, 8.708, -3.848], [-4.618, 5.442, -3.848], [-9.236, 8.708, -3.848], [-7.696, 9.796, -3.848], [0.0, 4.354, -3.848], [1.539, 5.442, -3.848], [-4.618, 10.884, -2.309], [-6.157, 7.619, -2.309], [-1.539, 6.531, -2.309], [-3.079, 3.265, -2.309], [-4.618, 6.531, -2.309], [-3.079, 7.619, -2.309], [-7.696, 10.884, -2.309], [-6.157, 11.973, -2.309], [-1.539, 2.177, -2.309], [0.0, 3.265, -2.309], [-6.157, 8.708, -0.77], [-4.618, 9.796, -0.77], [-3.079, 4.354, -0.77], [-1.539, 5.442, -0.77], [-3.079, 8.708, -0.77], [-4.618, 5.442, -0.77], [-9.236, 8.708, -0.77], [-7.696, 9.796, -0.77], [0.0, 4.354, -0.77], [1.539, 5.442, -0.77], [-4.618, 10.884, 0.77], [-6.157, 7.619, 0.77], [-1.539, 6.531, 0.77], [-3.079, 3.265, 0.77], [-4.618, 6.531, 0.77], [-3.079, 7.619, 0.77], [-7.696, 10.884, 0.77], [-6.157, 11.973, 0.77], [-1.539, 2.177, 0.77], [0.0, 3.265, 0.77], [-6.157, 8.708, 2.309], [-4.618, 9.796, 2.309], [-3.079, 4.354, 2.309], [-1.539, 5.442, 2.309], [-3.079, 8.708, 2.309], [-4.618, 5.442, 2.309], [-9.236, 8.708, 2.309], [-7.696, 9.796, 2.309], [0.0, 4.354, 2.309], [1.539, 5.442, 2.309], [-4.618, 10.884, 3.848], [-6.157, 7.619, 3.848], [-1.539, 6.531, 3.848], [-3.079, 3.265, 3.848], [-4.618, 6.531, 3.848], [-3.079, 7.619, 3.848], [-7.696, 10.884, 3.848], [-6.157, 11.973, 3.848], [-1.539, 2.177, 3.848], [0.0, 3.265, 3.848], [-6.162, 8.715, 5.41], [-4.617, 9.803, 5.406], [-3.091, 4.36, 5.362], [-1.552, 5.436, 5.376], [-3.078, 8.723, 5.389], [-4.622, 5.461, 5.39], [-9.24, 8.704, 5.378], [-7.706, 9.792, 5.389], [-0.0, 4.364, 5.392], [1.544, 5.444, 5.381], [-3.104, 3.214, 6.851], [-4.611, 6.57, 6.94], [-6.17, 11.931, 6.902], [1.502, 2.17, 6.939], [-3.075, 7.631, 6.936], [-1.533, 2.192, 6.922], [-1.567, 6.51, 6.922], [-4.615, 10.884, 6.969], [-6.162, 7.629, 6.985], [-0.005, 3.279, 6.947], [-4.572, 5.443, 8.397], [-3.101, 4.331, 8.305], [3.012, 4.346, 8.38], [-3.04, 8.776, 8.422], [-7.765, 9.774, 8.444], [-1.586, 5.396, 8.397], [1.539, 5.48, 8.411], [-6.191, 8.778, 8.511], [0.002, 4.448, 8.44], [-4.606, 9.796, 8.497], [-6.992, 11.28, 10.106], [-4.847, 6.592, 10.339], [0.127, 6.922, 10.144], [-2.331, 5.367, 10.511], [-4.46, 10.088, 10.645], [-0.271, 1.236, 10.612], [-2.415, 8.129, 10.679], [-6.729, 8.492, 10.962], [0.141, 4.118, 10.853], [-5.755, 12.083, 12.452], [-3.575, 7.686, 13.104], [-1.788, 3.299, 12.566], [-1.177, 6.198, 12.735], [-6.185, 6.613, 13.271], [0.939, 2.019, 12.862], [-4.055, 4.838, 12.889], [1.42, 4.985, 13.136], [-5.608, 9.52, 13.342], [-0.54, 4.284, 14.869], [-2.356, 8.818, 15.402], [-7.692, 8.705, 14.86], [-0.036, 7.219, 15.108], [-5.078, 7.599, 15.564], [-7.142, 11.66, 15.173], [-2.788, 5.847, 15.214], [-4.488, 10.496, 15.737], [-0.551, 1.598, 15.443], [0.617, 5.318, 17.3], [-4.263, 5.565, 17.669], [-6.54, 9.727, 17.283], [-1.996, 3.861, 17.307], [-3.918, 8.647, 17.96], [-6.036, 12.602, 17.417], [-1.644, 6.89, 17.529], [-6.433, 7.172, 18.092], [0.544, 2.581, 17.715]]}}, {"contact_face": "(10-10)", "contact_strains_percent": [6.5, -1.6], "area_angstrom2": 67.0, "formula": "C80Au30Nb22Si82", "electron_barrier_eV": 0.24, "hole_barrier_eV": 1.98, "interface_energy_J_per_m2": 2.29, "k_mesh": [6, 2, 1], "largest_force_eV_per_angstrom": 0.094, "relaxation_settled": true, "thickest_mixed_layer_angstrom": 0.5, "contact_atoms": 52, "contact_atoms_over_3.6_angstrom_from_the_semiconductors": 32, "structure_from_the_learned_potential": {"lattice_angstrom": [[3.079, 4.354, 0.0], [-9.236, 8.707, 0.0], [4.321, -0.403, 39.026]], "species": ["Au", "Au", "Au", "Au", "Au", "Au", "Au", "Au", "Au", "Au", "Nb", "Nb", "Nb", "Nb", "Nb", "Si", "Nb", "C", "Si", "C", "Si", "C", "C", "Si", "Si", "C", "Si", "C", "Si", "C", "Si", "Si", "Si", "C", "C", "C", "Si", "C", "Si", "Si", "C", "C", "Si", "C", "C", "Si", "Si", "C", "C", "Si", "Si", "C", "Si", "C", "Si", "C", "Si", "Si", "C", "Si", "C", "Si", "C", "Si", "C", "Si", "C", "Si", "C", "Si", "C", "Si", "C", "Si", "C", "Si", "C", "Si", "C", "Si", "C", "Si", "C", "Si", "C", "Si", "C", "Si", "C", "Si", "C", "Si", "C", "Si", "C", "Si", "C", "Si", "C", "Si", "C", "Si", "C", "Si", "C", "Si", "C", "Si", "C", "Si", "C", "Si", "C", "Si", "C", "Si", "C", "Si", "C", "Si", "C", "Si", "C", "Si", "C", "Si", "C", "Si", "C", "Si", "C", "Si", "C", "Si", "C", "Si", "C", "Si", "C", "Si", "C", "Si", "C", "Si", "Si", "C", "C", "Si", "Si", "C", "C", "Si", "C", "C", "Si", "Si", "C", "Si", "C", "C", "C", "Si", "Si", "Si", "C", "Si", "C", "Si", "C", "Si", "Si", "C", "C", "Si", "C", "Si", "C", "Nb", "Si", "Nb", "Nb", "Nb", "Nb", "Nb", "Au", "Au", "Au", "Au", "Au", "Au", "Au", "Au", "Au", "Au", "Nb", "Nb", "Nb", "Nb", "Nb", "Au", "Au", "Au", "Au", "Au", "Au", "Au", "Au", "Au", "Au", "Nb", "Nb", "Nb", "Nb", "Nb"], "cartesian_positions_angstrom": [[-4.598, 10.362, -16.301], [-6.102, 12.893, -16.268], [-3.611, 7.648, -16.169], [-2.061, 5.112, -16.089], [-0.983, 2.47, -16.037], [-6.843, 9.29, -15.244], [-4.359, 4.161, -15.041], [1.105, 3.454, -14.631], [-5.645, 6.665, -14.586], [0.004, 6.008, -14.525], [-5.586, 11.474, -13.78], [-2.917, 6.476, -13.625], [-4.254, 9.044, -13.636], [-0.144, 1.151, -13.442], [-1.541, 3.867, -13.395], [-6.834, 8.956, -12.851], [-4.47, 4.338, -12.334], [-3.358, 8.039, -11.817], [-1.214, 6.075, -11.786], [-6.181, 12.076, -11.631], [-4.688, 6.804, -11.625], [-0.082, 3.139, -11.596], [-2.949, 3.172, -11.547], [1.557, 2.248, -11.524], [-4.61, 10.949, -11.492], [-6.26, 7.781, -11.454], [-1.53, 2.0, -11.428], [-4.607, 5.47, -10.127], [-3.127, 8.764, -10.071], [-1.495, 5.396, -10.036], [-9.215, 8.713, -10.033], [-0.015, 4.226, -10.022], [-3.02, 4.341, -10.008], [-4.634, 9.856, -9.966], [-7.708, 9.856, -9.962], [1.503, 5.323, -9.917], [-6.18, 8.794, -9.924], [-3.068, 7.623, -8.557], [-4.612, 6.538, -8.522], [-1.528, 6.522, -8.516], [-3.084, 3.256, -8.481], [-6.147, 11.99, -8.464], [-1.557, 2.132, -8.434], [-6.14, 7.635, -8.449], [-0.028, 3.223, -8.44], [1.538, 2.197, -8.426], [-4.613, 10.92, -8.428], [-4.614, 5.446, -6.975], [-1.546, 5.449, -6.955], [-3.074, 8.708, -6.961], [-3.08, 4.355, -6.939], [-4.606, 9.801, -6.921], [-0.016, 4.343, -6.923], [-7.688, 9.798, -6.908], [0.002, 0.008, -6.918], [1.524, 5.427, -6.9], [-6.145, 8.716, -6.904], [-4.612, 10.886, -5.378], [-6.151, 7.617, -5.383], [-1.54, 6.531, -5.397], [-3.082, 3.27, -5.398], [-4.616, 6.529, -5.401], [-3.077, 7.622, -5.413], [-7.696, 10.889, -5.376], [-6.153, 11.972, -5.387], [-1.545, 2.175, -5.377], [-0.008, 3.262, -5.384], [-6.157, 8.708, -3.848], [-4.618, 9.796, -3.848], [-3.079, 4.354, -3.848], [-1.539, 5.442, -3.848], [-3.079, 8.708, -3.848], [-4.618, 5.442, -3.848], [-9.236, 8.708, -3.848], [-7.696, 9.796, -3.848], [0.0, 4.354, -3.848], [1.539, 5.442, -3.848], [-4.618, 10.884, -2.309], [-6.157, 7.619, -2.309], [-1.539, 6.531, -2.309], [-3.079, 3.265, -2.309], [-4.618, 6.531, -2.309], [-3.079, 7.619, -2.309], [-7.696, 10.884, -2.309], [-6.157, 11.973, -2.309], [-1.539, 2.177, -2.309], [0.0, 3.265, -2.309], [-6.157, 8.708, -0.77], [-4.618, 9.796, -0.77], [-3.079, 4.354, -0.77], [-1.539, 5.442, -0.77], [-3.079, 8.708, -0.77], [-4.618, 5.442, -0.77], [-9.236, 8.708, -0.77], [-7.696, 9.796, -0.77], [0.0, 4.354, -0.77], [1.539, 5.442, -0.77], [-4.618, 10.884, 0.77], [-6.157, 7.619, 0.77], [-1.539, 6.531, 0.77], [-3.079, 3.265, 0.77], [-4.618, 6.531, 0.77], [-3.079, 7.619, 0.77], [-7.696, 10.884, 0.77], [-6.157, 11.973, 0.77], [-1.539, 2.177, 0.77], [0.0, 3.265, 0.77], [-6.157, 8.708, 2.309], [-4.618, 9.796, 2.309], [-3.079, 4.354, 2.309], [-1.539, 5.442, 2.309], [-3.079, 8.708, 2.309], [-4.618, 5.442, 2.309], [-9.236, 8.708, 2.309], [-7.696, 9.796, 2.309], [0.0, 4.354, 2.309], [1.539, 5.442, 2.309], [-4.618, 10.884, 3.848], [-6.157, 7.619, 3.848], [-1.539, 6.531, 3.848], [-3.079, 3.265, 3.848], [-4.618, 6.531, 3.848], [-3.079, 7.619, 3.848], [-7.696, 10.884, 3.848], [-6.157, 11.973, 3.848], [-1.539, 2.177, 3.848], [0.0, 3.265, 3.848], [-6.159, 8.706, 5.399], [-4.621, 9.799, 5.396], [-3.078, 4.357, 5.377], [-1.535, 5.439, 5.385], [-3.084, 8.704, 5.378], [-4.626, 5.437, 5.383], [-9.234, 8.704, 5.403], [-7.695, 9.797, 5.413], [0.006, 4.354, 5.379], [1.545, 5.438, 5.381], [-1.528, 2.181, 6.904], [-3.093, 7.6, 6.899], [-1.537, 6.535, 6.918], [-3.071, 3.264, 6.906], [-4.633, 6.518, 6.922], [0.011, 3.266, 6.92], [-4.619, 10.882, 6.94], [1.543, 2.173, 6.964], [-6.164, 7.622, 6.955], [-6.154, 11.973, 6.976], [-3.079, 4.37, 8.424], [0.005, 4.384, 8.428], [-4.646, 5.396, 8.438], [1.556, 5.452, 8.447], [-3.097, 8.66, 8.433], [-1.529, 5.454, 8.462], [-4.624, 9.783, 8.481], [0.007, 0.003, 8.525], [-6.147, 8.694, 8.518], [-7.686, 9.797, 8.561], [-1.562, 2.256, 9.922], [-3.116, 7.495, 9.912], [-3.089, 3.321, 9.958], [-0.018, 3.319, 9.966], [-4.56, 10.866, 10.009], [-4.634, 6.4, 10.02], [-1.518, 6.534, 10.029], [-6.114, 7.567, 10.037], [1.49, 2.229, 10.079], [-6.145, 11.993, 10.133], [-3.071, 8.525, 11.426], [1.435, 5.592, 11.445], [0.004, 4.414, 11.488], [-3.059, 4.42, 11.518], [-4.491, 9.695, 11.546], [-4.7, 5.309, 11.59], [-0.07, 0.268, 11.63], [-1.564, 5.545, 11.626], [-5.833, 8.242, 11.79], [-7.979, 10.215, 11.83], [-6.006, 10.861, 12.342], [-2.195, 2.412, 12.846], [-6.164, 6.033, 13.393], [-1.669, 7.67, 13.42], [0.392, 2.513, 13.655], [-7.53, 8.654, 13.638], [-0.976, 4.93, 13.77], [-4.665, 8.194, 14.547], [2.075, 4.504, 14.604], [-3.534, 5.645, 14.59], [-5.907, 10.711, 15.051], [-2.202, 2.734, 15.239], [-2.544, 9.027, 16.002], [-6.71, 7.299, 16.15], [-8.206, 9.834, 16.214], [-1.51, 6.407, 16.197], [0.02, 3.865, 16.298], [-2.863, 4.207, 17.529], [-4.085, 6.815, 17.397], [-5.27, 9.423, 17.511], [-6.498, 11.994, 17.578], [-1.499, 1.533, 17.67], [-1.216, 6.31, 18.837], [-2.511, 8.957, 18.705], [-6.846, 7.226, 18.836], [-7.991, 9.835, 18.893], [0.034, 3.719, 18.959], [-2.195, 2.912, 20.188], [-3.465, 5.516, 20.062], [-4.644, 8.114, 20.091], [-5.867, 10.722, 20.279], [2.17, 4.653, 20.27], [-0.662, 5.051, 21.501], [-1.859, 7.655, 21.348], [-6.209, 5.934, 21.409], [-7.435, 8.567, 21.581], [0.642, 2.465, 21.555]]}, "structure_relaxed_in_r2scan": {"lattice_angstrom": [[3.079, 4.354, 0.0], [-9.236, 8.707, 0.0], [4.341, -0.45, 39.037]], "species": ["Au", "Au", "Au", "Au", "Au", "Au", "Au", "Au", "Au", "Au", "Nb", "Nb", "Nb", "Nb", "Nb", "Si", "Nb", "C", "Si", "C", "Si", "C", "C", "Si", "Si", "C", "Si", "C", "Si", "C", "Si", "Si", "Si", "C", "C", "C", "Si", "C", "Si", "Si", "C", "C", "Si", "C", "C", "Si", "Si", "C", "C", "Si", "Si", "C", "Si", "C", "Si", "C", "Si", "Si", "C", "Si", "C", "Si", "C", "Si", "C", "Si", "C", "Si", "C", "Si", "C", "Si", "C", "Si", "C", "Si", "C", "Si", "C", "Si", "C", "Si", "C", "Si", "C", "Si", "C", "Si", "C", "Si", "C", "Si", "C", "Si", "C", "Si", "C", "Si", "C", "Si", "C", "Si", "C", "Si", "C", "Si", "C", "Si", "C", "Si", "C", "Si", "C", "Si", "C", "Si", "C", "Si", "C", "Si", "C", "Si", "C", "Si", "C", "Si", "C", "Si", "C", "Si", "C", "Si", "C", "Si", "C", "Si", "C", "Si", "C", "Si", "C", "Si", "C", "Si", "Si", "C", "C", "Si", "Si", "C", "C", "Si", "C", "C", "Si", "Si", "C", "Si", "C", "C", "C", "Si", "Si", "Si", "C", "Si", "C", "Si", "C", "Si", "Si", "C", "C", "Si", "C", "Si", "C", "Nb", "Si", "Nb", "Nb", "Nb", "Nb", "Nb", "Au", "Au", "Au", "Au", "Au", "Au", "Au", "Au", "Au", "Au", "Nb", "Nb", "Nb", "Nb", "Nb", "Au", "Au", "Au", "Au", "Au", "Au", "Au", "Au", "Au", "Au", "Nb", "Nb", "Nb", "Nb", "Nb"], "cartesian_positions_angstrom": [[-4.628, 10.43, -16.3], [-6.082, 12.967, -16.256], [-3.556, 7.726, -16.222], [-2.077, 5.161, -16.073], [-1.016, 2.513, -16.037], [-6.84, 9.352, -15.22], [-4.377, 4.274, -14.995], [1.088, 3.532, -14.657], [-5.629, 6.777, -14.672], [-0.057, 6.139, -14.492], [-5.631, 11.54, -13.742], [-2.961, 6.575, -13.614], [-4.216, 9.14, -13.698], [-0.098, 1.231, -13.405], [-1.47, 3.926, -13.369], [-6.764, 8.893, -12.848], [-4.458, 4.321, -12.311], [-3.367, 8.061, -11.843], [-1.182, 6.051, -11.802], [-6.17, 12.079, -11.617], [-4.702, 6.814, -11.654], [-0.079, 3.118, -11.59], [-2.953, 3.167, -11.523], [1.572, 2.233, -11.531], [-4.608, 10.91, -11.503], [-6.269, 7.739, -11.406], [-1.542, 1.969, -11.468], [-4.606, 5.456, -10.15], [-3.144, 8.762, -10.082], [-1.491, 5.391, -10.031], [-9.215, 8.713, -10.025], [-0.007, 4.219, -10.023], [-3.005, 4.331, -10.005], [-4.649, 9.847, -9.952], [-7.7, 9.847, -9.956], [1.504, 5.321, -9.921], [-6.182, 8.774, -9.905], [-3.072, 7.618, -8.563], [-4.615, 6.533, -8.53], [-1.526, 6.516, -8.522], [-3.081, 3.256, -8.474], [-6.15, 11.988, -8.456], [-1.558, 2.128, -8.443], [-6.147, 7.622, -8.432], [-0.025, 3.216, -8.439], [1.539, 2.192, -8.427], [-4.621, 10.915, -8.427], [-4.614, 5.442, -6.976], [-1.547, 5.448, -6.95], [-3.075, 8.704, -6.967], [-3.078, 4.352, -6.939], [-4.609, 9.794, -6.917], [-0.018, 4.341, -6.926], [-7.688, 9.794, -6.905], [0.0, 0.007, -6.918], [1.523, 5.425, -6.901], [-6.147, 8.708, -6.899], [-4.613, 10.883, -5.38], [-6.152, 7.614, -5.377], [-1.54, 6.528, -5.4], [-3.082, 3.269, -5.393], [-4.616, 6.527, -5.404], [-3.077, 7.62, -5.413], [-7.696, 10.887, -5.378], [-6.154, 11.971, -5.385], [-1.546, 2.174, -5.38], [-0.008, 3.261, -5.383], [-6.157, 8.708, -3.848], [-4.618, 9.796, -3.848], [-3.079, 4.354, -3.848], [-1.539, 5.442, -3.848], [-3.079, 8.708, -3.848], [-4.618, 5.442, -3.848], [-9.236, 8.708, -3.848], [-7.696, 9.796, -3.848], [0.0, 4.354, -3.848], [1.539, 5.442, -3.848], [-4.618, 10.884, -2.309], [-6.157, 7.619, -2.309], [-1.539, 6.531, -2.309], [-3.079, 3.265, -2.309], [-4.618, 6.531, -2.309], [-3.079, 7.619, -2.309], [-7.696, 10.884, -2.309], [-6.157, 11.973, -2.309], [-1.539, 2.177, -2.309], [0.0, 3.265, -2.309], [-6.157, 8.708, -0.77], [-4.618, 9.796, -0.77], [-3.079, 4.354, -0.77], [-1.539, 5.442, -0.77], [-3.079, 8.708, -0.77], [-4.618, 5.442, -0.77], [-9.236, 8.708, -0.77], [-7.696, 9.796, -0.77], [0.0, 4.354, -0.77], [1.539, 5.442, -0.77], [-4.618, 10.884, 0.77], [-6.157, 7.619, 0.77], [-1.539, 6.531, 0.77], [-3.079, 3.265, 0.77], [-4.618, 6.531, 0.77], [-3.079, 7.619, 0.77], [-7.696, 10.884, 0.77], [-6.157, 11.973, 0.77], [-1.539, 2.177, 0.77], [0.0, 3.265, 0.77], [-6.157, 8.708, 2.309], [-4.618, 9.796, 2.309], [-3.079, 4.354, 2.309], [-1.539, 5.442, 2.309], [-3.079, 8.708, 2.309], [-4.618, 5.442, 2.309], [-9.236, 8.708, 2.309], [-7.696, 9.796, 2.309], [0.0, 4.354, 2.309], [1.539, 5.442, 2.309], [-4.618, 10.884, 3.848], [-6.157, 7.619, 3.848], [-1.539, 6.531, 3.848], [-3.079, 3.265, 3.848], [-4.618, 6.531, 3.848], [-3.079, 7.619, 3.848], [-7.696, 10.884, 3.848], [-6.157, 11.973, 3.848], [-1.539, 2.177, 3.848], [0.0, 3.265, 3.848], [-6.159, 8.704, 5.401], [-4.622, 9.798, 5.393], [-3.079, 4.355, 5.379], [-1.537, 5.439, 5.384], [-3.086, 8.704, 5.38], [-4.626, 5.436, 5.381], [-9.235, 8.702, 5.405], [-7.695, 9.795, 5.412], [0.004, 4.351, 5.38], [1.544, 5.436, 5.377], [-1.53, 2.176, 6.899], [-3.096, 7.6, 6.9], [-1.54, 6.536, 6.917], [-3.071, 3.262, 6.905], [-4.636, 6.516, 6.924], [0.008, 3.262, 6.917], [-4.619, 10.88, 6.94], [1.541, 2.17, 6.967], [-6.166, 7.622, 6.951], [-6.155, 11.97, 6.977], [-3.08, 4.368, 8.426], [-0.004, 4.382, 8.427], [-4.644, 5.392, 8.437], [1.548, 5.444, 8.433], [-3.099, 8.658, 8.441], [-1.533, 5.456, 8.455], [-4.623, 9.785, 8.476], [0.001, -0.0, 8.531], [-6.147, 8.691, 8.523], [-7.691, 9.792, 8.563], [-1.564, 2.241, 9.905], [-3.117, 7.499, 9.918], [-3.082, 3.315, 9.955], [-0.032, 3.313, 9.952], [-4.549, 10.859, 10.009], [-4.628, 6.396, 10.019], [-1.521, 6.537, 10.021], [-6.113, 7.567, 10.033], [1.473, 2.228, 10.083], [-6.148, 11.984, 10.151], [-3.083, 8.5, 11.466], [1.429, 5.56, 11.407], [0.011, 4.377, 11.5], [-3.05, 4.412, 11.527], [-4.499, 9.694, 11.529], [-4.701, 5.297, 11.581], [-0.084, 0.278, 11.659], [-1.554, 5.548, 11.61], [-5.805, 8.225, 11.805], [-7.982, 10.229, 11.843], [-6.003, 10.852, 12.325], [-2.153, 2.357, 12.841], [-6.115, 6.092, 13.373], [-1.636, 7.748, 13.394], [0.411, 2.596, 13.703], [-7.574, 8.747, 13.626], [-1.04, 4.983, 13.725], [-4.725, 8.298, 14.523], [2.103, 4.566, 14.678], [-3.562, 5.707, 14.62], [-5.907, 10.792, 15.015], [-2.188, 2.752, 15.213], [-2.583, 9.058, 16.013], [-6.724, 7.336, 16.153], [-8.157, 9.9, 16.254], [-1.494, 6.462, 16.169], [-0.011, 3.915, 16.286], [-2.854, 4.236, 17.527], [-4.072, 6.833, 17.438], [-5.27, 9.453, 17.522], [-6.47, 12.02, 17.619], [-1.489, 1.538, 17.667], [-1.228, 6.338, 18.811], [-2.508, 8.984, 18.716], [-6.836, 7.26, 18.839], [-7.994, 9.862, 18.926], [0.046, 3.753, 18.942], [-2.194, 2.935, 20.152], [-3.46, 5.546, 20.08], [-4.639, 8.136, 20.112], [-5.852, 10.738, 20.291], [2.167, 4.673, 20.295], [-0.633, 5.07, 21.468], [-1.834, 7.655, 21.359], [-6.192, 5.952, 21.426], [-7.413, 8.566, 21.571], [0.642, 2.472, 21.569]]}}], "notes_on_the_results": {"notes": ["the search could add or remove atoms at the chemical potentials given, as if from a reservoir, and the interface energy includes what that gained; had the two crystals been their only source, with pure elements left over, the same cells would give 2.46 J/m², or less if those elements reacted in turn"]}, "run_times": ["structure search with the learned potential PET-MAD, 3 runs (119 to 214 atoms): 508 to 699 s each on 16 vCPUs (Intel Xeon).", "r²SCAN relaxation in our DFT code, 2 runs (183 to 214 atoms): 754 to 957 s each on 16 vCPUs (AMD EPYC, Intel Xeon).", "r²SCAN single point in our DFT code (183 atoms): 768 s on 16 vCPUs (Intel Xeon).", "r²SCAN single point in our DFT code (214 atoms): 306 s on 16 vCPUs (AMD EPYC)."]}